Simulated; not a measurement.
{"series": "on Si(100)-(2×1), with one H on each dimer atom: TaL₅ binds at Si–H and loses L as HL", "what_changes": "the ligand L", "about": "These values are gathered from the members' own records, and the series may have further members that aren't given here. A pair of members is compared in the methods that have both. The methods disagree on it if two put it in opposite orders, each by more than any stated margin, and it's otherwise too close to tell if one is within that margin. Signs are counted likewise. A percentage is null where the mean size is within the margin. Agreement between methods doesn't show that they're right.", "quantities": [{"quantity": "the barrier from the lowest earlier minimum on the surface to the saddle, in eV", "methods_and_checks": [{"for": ["Cl", "F (monomer)", "OEt (monomer)"], "about": "Plane-wave PAW DFT on slabs in VASP 6.6.1, with no zero-point terms. A learned potential proposed the structures, r²SCAN+rVV10 converged them, and any other method is a single point on those. This sort of step hasn't been checked against measurements. Where 17 of our saddles' energies from the gas were set against experiments, mostly for small molecules on silicon and metals, r²SCAN+rVV10 was off by 0.38 eV on average (70% of their mean size), and too low in 16. On the same structures the error was 0.30 eV (55%) in rev-vdW-DF2, 0.28 eV (51%) in RPBE. These checks, and any counts of repeated searches, are from calculations in our DFT code, another code. On our DFT code's structures for 81 cases, VASP's barriers and energies differed from that code's by a mean 0.016 eV in r²SCAN+rVV10 (1.4% of their mean size), by 0.009 eV or less in HSE06-D3(BJ) and RPBE (under 1%), and by 0.031 eV in rev-vdW-DF2 (3%). In the 38 quickest of 64 cases that were repeated whole, r²SCAN+rVV10's values differed by a median 0.013 eV (1%). But three of those searches ended with another path or site, and had values up to fourfold, or 1.5 eV, apart. RPBE has no dispersion term, so can put a state that dispersion binds, as it does a large adsorbed molecule, far too high. The methods' agreement is therefore also counted without it. A value “on a cluster” is a hybrid's on the slab, corrected to the named method on a cluster that is cut from it, and so isn't independent of that hybrid's."}, {"for": ["NMe₂"], "about": "Plane-wave PAW DFT on slabs in VASP 6.6.1, with no zero-point terms. A learned potential proposed the structures, r²SCAN+rVV10 converged them, and any other method is a single point on those. This sort of step hasn't been checked against measurements. Where 17 of our saddles' energies from the gas were set against experiments, mostly for small molecules on silicon and metals, r²SCAN+rVV10 was off by 0.38 eV on average (70% of their mean size), and too low in 16. On the same structures the error was 0.30 eV (55%) in rev-vdW-DF2, 0.28 eV (51%) in RPBE. These checks, and any counts of repeated searches, are from calculations in our DFT code, another code. On our DFT code's structures for 81 cases, VASP's barriers and energies differed from that code's by a mean 0.016 eV in r²SCAN+rVV10 (1.4% of their mean size), by 0.009 eV or less in HSE06-D3(BJ) and RPBE (under 1%), and by 0.031 eV in rev-vdW-DF2 (3%). In the 38 quickest of 64 cases that were repeated whole, r²SCAN+rVV10's values differed by a median 0.013 eV (1%). But three of those searches ended with another path or site, and had values up to fourfold, or 1.5 eV, apart. RPBE has no dispersion term, so can put a state that dispersion binds, as it does a large adsorbed molecule, far too high. The methods' agreement is therefore also counted without it."}], "members": [{"member": "Cl", "r²SCAN+rVV10": 1.36, "HSE06-D3(BJ)": 1.26, "rev-vdW-DF2": 1.29, "RPBE": 1.57, "ωB97M-V on a cluster": 1.43}, {"member": "F (monomer)", "r²SCAN+rVV10": 1.68, "HSE06-D3(BJ)": 1.68, "rev-vdW-DF2": 1.62, "RPBE": 1.67, "ωB97M-V on a cluster": 1.9}, {"member": "NMe₂", "note": "Its own record lists a doubt. Its saddle is very loose, or another motion's.", "r²SCAN+rVV10": 0.79, "HSE06-D3(BJ)": 0.75, "rev-vdW-DF2": 0.75, "RPBE": 0.71}, {"member": "OEt (monomer)", "note": "Its own record lists a doubt.", "r²SCAN+rVV10": 1.02, "HSE06-D3(BJ)": 1.02, "rev-vdW-DF2": 1.01, "RPBE": 1.46, "ωB97M-V on a cluster": 1.22}], "agreement": {"margin": 0.03, "all methods but RPBE and ωB97M-V on a cluster": {"on_each_member's_sign": {"agree": 4, "disagree": 0}, "on_each_pair's_order": {"agree": 6, "disagree": 0}}, "all methods": {"on_each_member's_sign": {"agree": 4, "disagree": 0}, "on_each_pair's_order": {"agree": 6, "disagree": 0}}, "HSE06-D3(BJ) against r²SCAN+rVV10": {"on_each_member's_sign": {"agree": 4, "disagree": 0}, "on_each_pair's_order": {"agree": 6, "disagree": 0}, "mean_difference": -0.035, "mean_absolute_difference_as_percent_of_the_mean_size": 2.9, "mean_absolute_difference_in_changes_between_members_as_percent_of_their_mean_size": 11.3}, "rev-vdW-DF2 against r²SCAN+rVV10": {"on_each_member's_sign": {"agree": 4, "disagree": 0}, "on_each_pair's_order": {"agree": 6, "disagree": 0}, "mean_difference": -0.045, "mean_absolute_difference_as_percent_of_the_mean_size": 3.7, "mean_absolute_difference_in_changes_between_members_as_percent_of_their_mean_size": 6.6}, "RPBE against r²SCAN+rVV10": {"on_each_member's_sign": {"agree": 4, "disagree": 0}, "on_each_pair's_order": {"agree": 6, "disagree": 0}, "mean_difference": 0.14, "mean_absolute_difference_as_percent_of_the_mean_size": 15.3, "mean_absolute_difference_in_changes_between_members_as_percent_of_their_mean_size": 59.1}, "ωB97M-V on a cluster against r²SCAN+rVV10": {"on_each_member's_sign": {"agree": 3, "disagree": 0}, "on_each_pair's_order": {"agree": 3, "disagree": 0}, "mean_difference": 0.163, "mean_absolute_difference_as_percent_of_the_mean_size": 12.1, "mean_absolute_difference_in_changes_between_members_as_percent_of_their_mean_size": 22.7}}}, {"quantity": "the largest rise on the whole way from the reactants to the products, any desorption included, in eV", "methods_and_checks": [{"for": ["Cl", "F (monomer)", "OEt (monomer)"], "about": "Plane-wave PAW DFT on slabs in VASP 6.6.1, with no zero-point terms. A learned potential proposed the structures, r²SCAN+rVV10 converged them, and any other method is a single point on those. This sort of step hasn't been checked against measurements. Where 17 of our saddles' energies from the gas were set against experiments, mostly for small molecules on silicon and metals, r²SCAN+rVV10 was off by 0.38 eV on average (70% of their mean size), and too low in 16. On the same structures the error was 0.30 eV (55%) in rev-vdW-DF2, 0.28 eV (51%) in RPBE. These checks, and any counts of repeated searches, are from calculations in our DFT code, another code. On our DFT code's structures for 81 cases, VASP's barriers and energies differed from that code's by a mean 0.016 eV in r²SCAN+rVV10 (1.4% of their mean size), by 0.009 eV or less in HSE06-D3(BJ) and RPBE (under 1%), and by 0.031 eV in rev-vdW-DF2 (3%). In the 38 quickest of 64 cases that were repeated whole, r²SCAN+rVV10's values differed by a median 0.013 eV (1%). But three of those searches ended with another path or site, and had values up to fourfold, or 1.5 eV, apart. RPBE has no dispersion term, so can put a state that dispersion binds, as it does a large adsorbed molecule, far too high. The methods' agreement is therefore also counted without it. A value “on a cluster” is a hybrid's on the slab, corrected to the named method on a cluster that is cut from it, and so isn't independent of that hybrid's."}, {"for": ["NMe₂"], "about": "Plane-wave PAW DFT on slabs in VASP 6.6.1, with no zero-point terms. A learned potential proposed the structures, r²SCAN+rVV10 converged them, and any other method is a single point on those. This sort of step hasn't been checked against measurements. Where 17 of our saddles' energies from the gas were set against experiments, mostly for small molecules on silicon and metals, r²SCAN+rVV10 was off by 0.38 eV on average (70% of their mean size), and too low in 16. On the same structures the error was 0.30 eV (55%) in rev-vdW-DF2, 0.28 eV (51%) in RPBE. These checks, and any counts of repeated searches, are from calculations in our DFT code, another code. On our DFT code's structures for 81 cases, VASP's barriers and energies differed from that code's by a mean 0.016 eV in r²SCAN+rVV10 (1.4% of their mean size), by 0.009 eV or less in HSE06-D3(BJ) and RPBE (under 1%), and by 0.031 eV in rev-vdW-DF2 (3%). In the 38 quickest of 64 cases that were repeated whole, r²SCAN+rVV10's values differed by a median 0.013 eV (1%). But three of those searches ended with another path or site, and had values up to fourfold, or 1.5 eV, apart. RPBE has no dispersion term, so can put a state that dispersion binds, as it does a large adsorbed molecule, far too high. The methods' agreement is therefore also counted without it."}], "members": [{"member": "Cl", "r²SCAN+rVV10": 1.36, "HSE06-D3(BJ)": 1.26, "rev-vdW-DF2": 1.29, "RPBE": 1.97, "ωB97M-V on a cluster": 1.43}, {"member": "F (monomer)", "r²SCAN+rVV10": 1.78, "HSE06-D3(BJ)": 1.68, "rev-vdW-DF2": 1.62, "RPBE": 1.95, "ωB97M-V on a cluster": 1.9}, {"member": "NMe₂", "note": "Its own record lists a doubt.", "r²SCAN+rVV10": 1.03, "HSE06-D3(BJ)": 0.8, "rev-vdW-DF2": 0.97, "RPBE": 1.59}, {"member": "OEt (monomer)", "note": "Its own record lists a doubt.", "r²SCAN+rVV10": 1.27, "HSE06-D3(BJ)": 1.02, "rev-vdW-DF2": 1.14, "RPBE": 2.22, "ωB97M-V on a cluster": 1.22}], "agreement": {"margin": 0.03, "all methods but RPBE and ωB97M-V on a cluster": {"on_each_member's_sign": {"agree": 4, "disagree": 0}, "on_each_pair's_order": {"agree": 6, "disagree": 0}}, "all methods": {"on_each_member's_sign": {"agree": 4, "disagree": 0}, "on_each_pair's_order": {"agree": 3, "disagree": 2, "too_close_to_tell": 1}}, "HSE06-D3(BJ) against r²SCAN+rVV10": {"on_each_member's_sign": {"agree": 4, "disagree": 0}, "on_each_pair's_order": {"agree": 6, "disagree": 0}, "mean_difference": -0.17, "mean_absolute_difference_as_percent_of_the_mean_size": 12.5, "mean_absolute_difference_in_changes_between_members_as_percent_of_their_mean_size": 24.8}, "rev-vdW-DF2 against r²SCAN+rVV10": {"on_each_member's_sign": {"agree": 4, "disagree": 0}, "on_each_pair's_order": {"agree": 6, "disagree": 0}, "mean_difference": -0.105, "mean_absolute_difference_as_percent_of_the_mean_size": 7.7, "mean_absolute_difference_in_changes_between_members_as_percent_of_their_mean_size": 15.4}, "RPBE against r²SCAN+rVV10": {"on_each_member's_sign": {"agree": 4, "disagree": 0}, "on_each_pair's_order": {"agree": 3, "disagree": 2, "too_close_to_tell": 1}, "mean_difference": 0.573, "mean_absolute_difference_as_percent_of_the_mean_size": 42.1, "mean_absolute_difference_in_changes_between_members_as_percent_of_their_mean_size": 102.1}, "ωB97M-V on a cluster against r²SCAN+rVV10": {"on_each_member's_sign": {"agree": 3, "disagree": 0}, "on_each_pair's_order": {"agree": 3, "disagree": 0}, "mean_difference": 0.0467, "mean_absolute_difference_as_percent_of_the_mean_size": 5.4, "mean_absolute_difference_in_changes_between_members_as_percent_of_their_mean_size": 33.3}}}, {"quantity": "the saddle's energy from the gas, in eV", "methods_and_checks": [{"for": ["Cl", "F (monomer)", "OEt (monomer)"], "about": "Plane-wave PAW DFT on slabs in VASP 6.6.1, with no zero-point terms. A learned potential proposed the structures, r²SCAN+rVV10 converged them, and any other method is a single point on those. This sort of step hasn't been checked against measurements. Where 17 of our saddles' energies from the gas were set against experiments, mostly for small molecules on silicon and metals, r²SCAN+rVV10 was off by 0.38 eV on average (70% of their mean size), and too low in 16. On the same structures the error was 0.30 eV (55%) in rev-vdW-DF2, 0.28 eV (51%) in RPBE. These checks, and any counts of repeated searches, are from calculations in our DFT code, another code. On our DFT code's structures for 81 cases, VASP's barriers and energies differed from that code's by a mean 0.016 eV in r²SCAN+rVV10 (1.4% of their mean size), by 0.009 eV or less in HSE06-D3(BJ) and RPBE (under 1%), and by 0.031 eV in rev-vdW-DF2 (3%). In the 38 quickest of 64 cases that were repeated whole, r²SCAN+rVV10's values differed by a median 0.013 eV (1%). But three of those searches ended with another path or site, and had values up to fourfold, or 1.5 eV, apart. RPBE has no dispersion term, so can put a state that dispersion binds, as it does a large adsorbed molecule, far too high. The methods' agreement is therefore also counted without it. A value “on a cluster” is a hybrid's on the slab, corrected to the named method on a cluster that is cut from it, and so isn't independent of that hybrid's."}, {"for": ["NMe₂"], "about": "Plane-wave PAW DFT on slabs in VASP 6.6.1, with no zero-point terms. A learned potential proposed the structures, r²SCAN+rVV10 converged them, and any other method is a single point on those. This sort of step hasn't been checked against measurements. Where 17 of our saddles' energies from the gas were set against experiments, mostly for small molecules on silicon and metals, r²SCAN+rVV10 was off by 0.38 eV on average (70% of their mean size), and too low in 16. On the same structures the error was 0.30 eV (55%) in rev-vdW-DF2, 0.28 eV (51%) in RPBE. These checks, and any counts of repeated searches, are from calculations in our DFT code, another code. On our DFT code's structures for 81 cases, VASP's barriers and energies differed from that code's by a mean 0.016 eV in r²SCAN+rVV10 (1.4% of their mean size), by 0.009 eV or less in HSE06-D3(BJ) and RPBE (under 1%), and by 0.031 eV in rev-vdW-DF2 (3%). In the 38 quickest of 64 cases that were repeated whole, r²SCAN+rVV10's values differed by a median 0.013 eV (1%). But three of those searches ended with another path or site, and had values up to fourfold, or 1.5 eV, apart. RPBE has no dispersion term, so can put a state that dispersion binds, as it does a large adsorbed molecule, far too high. The methods' agreement is therefore also counted without it."}], "members": [{"member": "Cl", "r²SCAN+rVV10": 0.59, "HSE06-D3(BJ)": 0.26, "rev-vdW-DF2": 0.51, "RPBE": 1.97, "ωB97M-V on a cluster": 0.49}, {"member": "F (monomer)", "r²SCAN+rVV10": 1.07, "HSE06-D3(BJ)": 1.03, "rev-vdW-DF2": 1.1, "RPBE": 1.95, "ωB97M-V on a cluster": 1.24}, {"member": "NMe₂", "note": "Its own record lists a doubt. Its saddle is very loose, or another motion's.", "r²SCAN+rVV10": -0.02, "HSE06-D3(BJ)": -0.2, "rev-vdW-DF2": -0.06, "RPBE": 1.32}, {"member": "OEt (monomer)", "note": "Its own record lists a doubt.", "r²SCAN+rVV10": 0.2, "HSE06-D3(BJ)": 0.04, "rev-vdW-DF2": 0.19, "RPBE": 2.22, "ωB97M-V on a cluster": 0.27}], "agreement": {"margin": 0.03, "all methods but RPBE and ωB97M-V on a cluster": {"on_each_member's_sign": {"agree": 3, "disagree": 0, "too_close_to_tell": 1}, "on_each_pair's_order": {"agree": 6, "disagree": 0}}, "all methods": {"on_each_member's_sign": {"agree": 3, "disagree": 1}, "on_each_pair's_order": {"agree": 3, "disagree": 2, "too_close_to_tell": 1}}, "HSE06-D3(BJ) against r²SCAN+rVV10": {"on_each_member's_sign": {"agree": 3, "disagree": 0, "too_close_to_tell": 1}, "on_each_pair's_order": {"agree": 6, "disagree": 0}, "mean_difference": -0.177, "mean_absolute_difference_as_percent_of_the_mean_size": 37.8, "mean_absolute_difference_in_changes_between_members_as_percent_of_their_mean_size": 24.3}, "rev-vdW-DF2 against r²SCAN+rVV10": {"on_each_member's_sign": {"agree": 3, "disagree": 0, "too_close_to_tell": 1}, "on_each_pair's_order": {"agree": 6, "disagree": 0}, "mean_difference": -0.025, "mean_absolute_difference_as_percent_of_the_mean_size": 8.5, "mean_absolute_difference_in_changes_between_members_as_percent_of_their_mean_size": 9.8}, "RPBE against r²SCAN+rVV10": {"on_each_member's_sign": {"agree": 3, "disagree": 0, "too_close_to_tell": 1}, "on_each_pair's_order": {"agree": 3, "disagree": 2, "too_close_to_tell": 1}, "mean_difference": 1.41, "mean_absolute_difference_as_percent_of_the_mean_size": 298.9, "mean_absolute_difference_in_changes_between_members_as_percent_of_their_mean_size": 94.5}, "ωB97M-V on a cluster against r²SCAN+rVV10": {"on_each_member's_sign": {"agree": 3, "disagree": 0}, "on_each_pair's_order": {"agree": 3, "disagree": 0}, "mean_difference": 0.0467, "mean_absolute_difference_as_percent_of_the_mean_size": 18.3, "mean_absolute_difference_in_changes_between_members_as_percent_of_their_mean_size": 31.0}}}, {"quantity": "the adsorption energy, in eV", "methods_and_checks": [{"for": ["Cl", "F (monomer)", "OEt (monomer)"], "about": "Plane-wave PAW DFT on slabs in VASP 6.6.1, with no zero-point terms. A learned potential proposed the structures, r²SCAN+rVV10 converged them, and any other method is a single point on those. This sort of step hasn't been checked against measurements. Where 17 of our saddles' energies from the gas were set against experiments, mostly for small molecules on silicon and metals, r²SCAN+rVV10 was off by 0.38 eV on average (70% of their mean size), and too low in 16. On the same structures the error was 0.30 eV (55%) in rev-vdW-DF2, 0.28 eV (51%) in RPBE. These checks, and any counts of repeated searches, are from calculations in our DFT code, another code. On our DFT code's structures for 81 cases, VASP's barriers and energies differed from that code's by a mean 0.016 eV in r²SCAN+rVV10 (1.4% of their mean size), by 0.009 eV or less in HSE06-D3(BJ) and RPBE (under 1%), and by 0.031 eV in rev-vdW-DF2 (3%). In the 38 quickest of 64 cases that were repeated whole, r²SCAN+rVV10's values differed by a median 0.013 eV (1%). But three of those searches ended with another path or site, and had values up to fourfold, or 1.5 eV, apart. RPBE has no dispersion term, so can put a state that dispersion binds, as it does a large adsorbed molecule, far too high. The methods' agreement is therefore also counted without it. A value “on a cluster” is a hybrid's on the slab, corrected to the named method on a cluster that is cut from it, and so isn't independent of that hybrid's."}, {"for": ["NMe₂"], "about": "Plane-wave PAW DFT on slabs in VASP 6.6.1, with no zero-point terms. A learned potential proposed the structures, r²SCAN+rVV10 converged them, and any other method is a single point on those. This sort of step hasn't been checked against measurements. Where 17 of our saddles' energies from the gas were set against experiments, mostly for small molecules on silicon and metals, r²SCAN+rVV10 was off by 0.38 eV on average (70% of their mean size), and too low in 16. On the same structures the error was 0.30 eV (55%) in rev-vdW-DF2, 0.28 eV (51%) in RPBE. These checks, and any counts of repeated searches, are from calculations in our DFT code, another code. On our DFT code's structures for 81 cases, VASP's barriers and energies differed from that code's by a mean 0.016 eV in r²SCAN+rVV10 (1.4% of their mean size), by 0.009 eV or less in HSE06-D3(BJ) and RPBE (under 1%), and by 0.031 eV in rev-vdW-DF2 (3%). In the 38 quickest of 64 cases that were repeated whole, r²SCAN+rVV10's values differed by a median 0.013 eV (1%). But three of those searches ended with another path or site, and had values up to fourfold, or 1.5 eV, apart. RPBE has no dispersion term, so can put a state that dispersion binds, as it does a large adsorbed molecule, far too high. The methods' agreement is therefore also counted without it."}], "members": [{"member": "Cl", "r²SCAN+rVV10": -0.77, "HSE06-D3(BJ)": -1.0, "rev-vdW-DF2": -0.78, "RPBE": 0.4, "ωB97M-V on a cluster": -0.94}, {"member": "F (monomer)", "r²SCAN+rVV10": -0.61, "HSE06-D3(BJ)": -0.65, "rev-vdW-DF2": -0.52, "RPBE": 0.28, "ωB97M-V on a cluster": -0.66}, {"member": "NMe₂", "note": "Its own record lists a doubt.", "r²SCAN+rVV10": -0.81, "HSE06-D3(BJ)": -0.95, "rev-vdW-DF2": -0.81, "RPBE": 0.61}, {"member": "OEt (monomer)", "note": "Its own record lists a doubt.", "r²SCAN+rVV10": -0.81, "HSE06-D3(BJ)": -0.99, "rev-vdW-DF2": -0.82, "RPBE": 0.76, "ωB97M-V on a cluster": -0.95}], "agreement": {"margin": 0.03, "all methods but RPBE and ωB97M-V on a cluster": {"on_each_member's_sign": {"agree": 4, "disagree": 0}, "on_each_pair's_order": {"agree": 3, "disagree": 1, "too_close_to_tell": 2}}, "all methods": {"on_each_member's_sign": {"agree": 0, "disagree": 4}, "on_each_pair's_order": {"agree": 0, "disagree": 6}}, "HSE06-D3(BJ) against r²SCAN+rVV10": {"on_each_member's_sign": {"agree": 4, "disagree": 0}, "on_each_pair's_order": {"agree": 3, "disagree": 1, "too_close_to_tell": 2}, "mean_difference": -0.147, "mean_absolute_difference_as_percent_of_the_mean_size": 19.7, "mean_absolute_difference_in_changes_between_members_as_percent_of_their_mean_size": 95.3}, "rev-vdW-DF2 against r²SCAN+rVV10": {"on_each_member's_sign": {"agree": 4, "disagree": 0}, "on_each_pair's_order": {"agree": 4, "disagree": 0, "too_close_to_tell": 2}, "mean_difference": 0.0175, "mean_absolute_difference_as_percent_of_the_mean_size": 3.7, "mean_absolute_difference_in_changes_between_members_as_percent_of_their_mean_size": 48.4}, "RPBE against r²SCAN+rVV10": {"on_each_member's_sign": {"agree": 0, "disagree": 4}, "on_each_pair's_order": {"agree": 0, "disagree": 5, "too_close_to_tell": 1}, "mean_difference": 1.26, "mean_absolute_difference_as_percent_of_the_mean_size": 168.3, "mean_absolute_difference_in_changes_between_members_as_percent_of_their_mean_size": 357.8}, "ωB97M-V on a cluster against r²SCAN+rVV10": {"on_each_member's_sign": {"agree": 3, "disagree": 0}, "on_each_pair's_order": {"agree": 2, "disagree": 0, "too_close_to_tell": 1}, "mean_difference": -0.12, "mean_absolute_difference_as_percent_of_the_mean_size": 16.4, "mean_absolute_difference_in_changes_between_members_as_percent_of_their_mean_size": 60.0}}}, {"quantity": "the reaction energy, in eV", "methods_and_checks": [{"for": ["Cl", "F (monomer)", "OEt (monomer)"], "about": "Plane-wave PAW DFT on slabs in VASP 6.6.1, with no zero-point terms. A learned potential proposed the structures, r²SCAN+rVV10 converged them, and any other method is a single point on those. This sort of step hasn't been checked against measurements. Where 17 of our saddles' energies from the gas were set against experiments, mostly for small molecules on silicon and metals, r²SCAN+rVV10 was off by 0.38 eV on average (70% of their mean size), and too low in 16. On the same structures the error was 0.30 eV (55%) in rev-vdW-DF2, 0.28 eV (51%) in RPBE. These checks, and any counts of repeated searches, are from calculations in our DFT code, another code. On our DFT code's structures for 81 cases, VASP's barriers and energies differed from that code's by a mean 0.016 eV in r²SCAN+rVV10 (1.4% of their mean size), by 0.009 eV or less in HSE06-D3(BJ) and RPBE (under 1%), and by 0.031 eV in rev-vdW-DF2 (3%). In the 38 quickest of 64 cases that were repeated whole, r²SCAN+rVV10's values differed by a median 0.013 eV (1%). But three of those searches ended with another path or site, and had values up to fourfold, or 1.5 eV, apart. RPBE has no dispersion term, so can put a state that dispersion binds, as it does a large adsorbed molecule, far too high. The methods' agreement is therefore also counted without it. A value “on a cluster” is a hybrid's on the slab, corrected to the named method on a cluster that is cut from it, and so isn't independent of that hybrid's."}, {"for": ["NMe₂"], "about": "Plane-wave PAW DFT on slabs in VASP 6.6.1, with no zero-point terms. A learned potential proposed the structures, r²SCAN+rVV10 converged them, and any other method is a single point on those. This sort of step hasn't been checked against measurements. Where 17 of our saddles' energies from the gas were set against experiments, mostly for small molecules on silicon and metals, r²SCAN+rVV10 was off by 0.38 eV on average (70% of their mean size), and too low in 16. On the same structures the error was 0.30 eV (55%) in rev-vdW-DF2, 0.28 eV (51%) in RPBE. These checks, and any counts of repeated searches, are from calculations in our DFT code, another code. On our DFT code's structures for 81 cases, VASP's barriers and energies differed from that code's by a mean 0.016 eV in r²SCAN+rVV10 (1.4% of their mean size), by 0.009 eV or less in HSE06-D3(BJ) and RPBE (under 1%), and by 0.031 eV in rev-vdW-DF2 (3%). In the 38 quickest of 64 cases that were repeated whole, r²SCAN+rVV10's values differed by a median 0.013 eV (1%). But three of those searches ended with another path or site, and had values up to fourfold, or 1.5 eV, apart. RPBE has no dispersion term, so can put a state that dispersion binds, as it does a large adsorbed molecule, far too high. The methods' agreement is therefore also counted without it."}], "members": [{"member": "Cl", "r²SCAN+rVV10": 0.57, "HSE06-D3(BJ)": 0.16, "rev-vdW-DF2": 0.48, "RPBE": 1.36, "ωB97M-V on a cluster": 0.26}, {"member": "F (monomer)", "r²SCAN+rVV10": 1.17, "HSE06-D3(BJ)": 0.86, "rev-vdW-DF2": 1.09, "RPBE": 1.51, "ωB97M-V on a cluster": 1.03}, {"member": "NMe₂", "note": "Its own record lists a doubt.", "r²SCAN+rVV10": -0.17, "HSE06-D3(BJ)": -0.5, "rev-vdW-DF2": -0.22, "RPBE": 1.04}, {"member": "OEt (monomer)", "note": "Its own record lists a doubt.", "r²SCAN+rVV10": 0.46, "HSE06-D3(BJ)": 0.03, "rev-vdW-DF2": 0.32, "RPBE": 1.3, "ωB97M-V on a cluster": 0.25}], "agreement": {"margin": 0.03, "all methods but RPBE and ωB97M-V on a cluster": {"on_each_member's_sign": {"agree": 3, "disagree": 0, "too_close_to_tell": 1}, "on_each_pair's_order": {"agree": 6, "disagree": 0}}, "all methods": {"on_each_member's_sign": {"agree": 2, "disagree": 1, "too_close_to_tell": 1}, "on_each_pair's_order": {"agree": 5, "disagree": 0, "too_close_to_tell": 1}}, "HSE06-D3(BJ) against r²SCAN+rVV10": {"on_each_member's_sign": {"agree": 3, "disagree": 0, "too_close_to_tell": 1}, "on_each_pair's_order": {"agree": 6, "disagree": 0}, "mean_difference": -0.37, "mean_absolute_difference_as_percent_of_the_mean_size": 62.4, "mean_absolute_difference_in_changes_between_members_as_percent_of_their_mean_size": 10.7}, "rev-vdW-DF2 against r²SCAN+rVV10": {"on_each_member's_sign": {"agree": 4, "disagree": 0}, "on_each_pair's_order": {"agree": 6, "disagree": 0}, "mean_difference": -0.09, "mean_absolute_difference_as_percent_of_the_mean_size": 15.2, "mean_absolute_difference_in_changes_between_members_as_percent_of_their_mean_size": 6.8}, "RPBE against r²SCAN+rVV10": {"on_each_member's_sign": {"agree": 3, "disagree": 1}, "on_each_pair's_order": {"agree": 6, "disagree": 0}, "mean_difference": 0.795, "mean_absolute_difference_as_percent_of_the_mean_size": 134.2, "mean_absolute_difference_in_changes_between_members_as_percent_of_their_mean_size": 64.4}, "ωB97M-V on a cluster against r²SCAN+rVV10": {"on_each_member's_sign": {"agree": 3, "disagree": 0}, "on_each_pair's_order": {"agree": 2, "disagree": 0, "too_close_to_tell": 1}, "mean_difference": -0.22, "mean_absolute_difference_as_percent_of_the_mean_size": 30.0, "mean_absolute_difference_in_changes_between_members_as_percent_of_their_mean_size": 23.9}}}]}